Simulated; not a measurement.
{"formula": "BaTiO3", "space_group": "R3m", "property": "a dopant's or impurity's charge states, levels and formation energy", "of": {"defect": "Zr on Ba's site"}, "series": ["Guests on Ba's site in BaTiO3 (R3m)", "Zr on Ba's site in different crystals"], "results": {"r²SCAN": {"method": {"name": "r²SCAN supercell at one k-point, searched from several starting structures in PBEsol, corrected for its size, and set against HSE06's band edges", "program": "VASP 6.6.1 for the supercells and the alignment of the band edges, and our DFT code for the host's permittivities, gap in HSE06 and competing phases, with our own scripts for the search, the relaxations and the size correction", "known_error": "As it's run here, against 33 measured levels of 4d and 5d metals on a site (21 in Si or Ge), this method was 0.18 eV off on average, or 14% of the gap (35% at worst), and mostly too high, where guessing mid-gap is 26% off. Any that it didn't find in the gap (5) count as at its edge. That passed our mark. The tests of the method as it's run here weren't blind: the calculation, and our rules for which values count, were refined after results on those cases had been seen, though nothing was fitted to them. Formation energies were checked only for 8 interstitial 3d metals in Si, and were 0.43 eV (16%) from measured ones on average, and mostly too low.", "formation_energies": "They are VASP's, all raised by 0.08 eV, which is our DFT code's difference from it on single points at a charge of +2, each with its own elements. That is because VASP's PAW files here are lighter."}, "values": {"host_band_gap_in_HSE06_eV": 3.96, "stable_charges": [2, 1], "further_charges_may_be_stable": true, "transition_levels": [{"charges": "+2/+1", "above_valence_band_eV": null, "below_conduction_band_eV": null}], "formation_energy_with_fermi_level_at_valence_band_top_eV": {"+2": -5.08, "+1": null}, "formation_energy_with_fermi_level_in_mid_gap_eV": -1.12, "growth_for_these_energies": {"favours_the_defect": "most", "chemical_potentials_from_elements_at_0_K_eV": {"Zr": -2.19, "Ba": -2.21}, "in_equilibrium_with": ["solid Ba₂Ti₁₃O₂₂ from the Materials Project", "solid BaZrO₃ from the Materials Project", "solid ZrO₂ from the Materials Project"]}, "unpaired_electrons": {"+2": 0, "+1": 1}}, "bader_charges": {"method": "Bader's partition of r²SCAN's density in our DFT code, on VASP's structures and spins, in units of e. They are usually much smaller than formal charges.", "by_the_cell's_charge": {"+2": {"guest": 2.6, "atom_that_it_replaces": 1.58, "nearest_neighbours": [{"element": "O", "count": 4, "mean_charge": -1.3, "in_the_perfect_crystal": -1.29}]}}}, "second_code": {"method": "Our DFT code repeated the stable states in r²SCAN as single points on VASP's structures and spins, with its own PAW files and its own energies of the elements. It then searched each for a lower electronic state, with the spin free and the atoms held. The structures, the band edges, any change in a larger supercell and any hydrogen-like estimate are taken from the first calculation, so those aren't checked. For a localised carrier only the closed shell at its structure was repeated, since its energy is taken from that.", "formation_energy_from_the_elements_in_mid_gap": {"VASP_eV": -1.18, "dft_eV": -1.11, "difference_as_percent": 6.5}, "search_by_charge": {"+2": "It found no state more than 0.05 eV lower."}}}, "HSE06": {"method": {"name": "HSE06 supercell at one k-point, with the atoms relaxed from where r²SCAN left them after a search in PBEsol, and corrected for its size", "program": "Our DFT code, after the semilocal runs in VASP 6.6.1, with our own scripts for the search, the relaxations and the size correction", "known_error": "As it's run here, against 33 measured levels of 4d and 5d metals on a site (21 in Si or Ge), this method was 0.12 eV off on average, or 10% of the gap (32% at worst), and mostly too high, where guessing mid-gap is 26% off. Any that it didn't find in the gap (6) count as at its edge. That passed our mark. The tests of the method as it's run here weren't blind: the calculation, and our rules for which values count, were refined after results on those cases had been seen, though nothing was fitted to them."}, "values": {"host_band_gap_eV": 4.16, "stable_charges": [2, 1, 0], "further_charges_may_be_stable": true, "transition_levels": [{"charges": "+2/+1", "below_conduction_band_eV": 0.66}, {"charges": "+1/0", "above_valence_band_eV": null, "below_conduction_band_eV": null}], "capture_of_a_carrier": {"charge_before": 1, "captures": "hole", "relaxation_energy_eV": 0.88, "mean_phonon_energy_meV": 85, "huang_rhys_factor": 10.3, "classical_barrier_to_nonradiative_capture_eV": 1.96, "emission_peak_if_radiative_eV": 2.62, "emission_width_at_300_K_eV": 0.67}}}, "DD-RSH-CAM": {"method": {"name": "DD-RSH-CAM supercell at one k-point, with the atoms relaxed from where r²SCAN left them after a search in PBEsol, and corrected for its size", "program": "Our DFT code, after the semilocal runs in VASP 6.6.1, with our own scripts for the search, the relaxations and the size correction", "known_error": "As it's run here, against 31 measured levels of 4d and 5d metals on a site (21 in Si or Ge), this method was 0.17 eV off on average, or 13% of the gap (32% at worst), and mostly too high, where guessing mid-gap is 25% off. Any that it didn't find in the gap (6) count as at its edge. That passed our mark. It gave no value for 2 more. The tests of the method as it's run here weren't blind: the calculation, and our rules for which values count, were refined after results on those cases had been seen, though nothing was fitted to them."}, "values": {"host_band_gap_eV": 5.19, "stable_charges": [2, 1, 0], "further_charges_may_be_stable": true, "transition_levels": [{"charges": "+2/+1", "above_valence_band_eV": 3.82, "below_conduction_band_eV": 1.37}, {"charges": "+1/0", "above_valence_band_eV": null, "below_conduction_band_eV": null}], "capture_of_a_carrier": {"charge_before": 1, "captures": "hole", "zero_phonon_line_eV": 3.82, "relaxation_energy_eV": 1.13, "mean_phonon_energy_meV": 86, "huang_rhys_factor": 13.2, "classical_barrier_to_nonradiative_capture_eV": 1.61, "emission_peak_if_radiative_eV": 2.7, "emission_width_at_300_K_eV": 0.76}}}}, "formation_energy_from_the_elements_in_mid_gap": {"about": "The guest comes from its element at 0 K, and any atom that it replaces returns to its own, so no compound limits their chemical potentials. The Fermi level is in the middle of HSE06's gap, and each method has its own lowest charge there. The elements have r²SCAN's structures and magnetic orders in each method, but for weak moments and moves worth under 0.05 eV, and any change that r²SCAN found in a larger supercell is added in each. Unless it's noted otherwise, the r²SCAN and rev-vdW-DF2 values are VASP's, shifted by our DFT code's difference from it on single points in r²SCAN. The HSE06 value comes from the same code and supercells as its levels, with no dispersion forces. The rev-vdW-DF2 value comes from single points in VASP on r²SCAN's structures and spins, at each charge within 0.5 eV of the lowest in r²SCAN. HSE06's and rev-vdW-DF2's formation energies haven't been checked against measurements. HSE06's value rests on elemental Zr, and a hybrid is poorly suited to a metal with partly filled d bands.", "r²SCAN": {"program": "VASP, shifted towards our DFT code", "charge": 2, "energy_eV": -1.11}, "HSE06": {"program": "our DFT code", "charge": 2, "energy_eV": -1.21, "by_charge_with_fermi_level_at_valence_band_top_eV": {"+2": -5.37, "+1": -1.87}}, "rev-vdW-DF2": {"program": "VASP, shifted towards our DFT code", "charge": 2, "energy_eV": -0.65}, "agreement": {"on_the_sign": "they agree", "spread_eV": 0.56, "spread_as_percent_of_the_mean_size": 57}}, "explaining_quantities": {"about": "These are for the first supercell, and the charges that came out stable, except those whose energy is only an estimate. Each functional relaxes from the last one's structure, and stops once it's predicted to gain under 8 meV more (16 in r²SCAN, after its first step), so distances may be a few hundredths of an Å off its own minimum, or still the last one's. One k-point can split bonds that should be equal, by as much as 6% for a soft centre in a narrow gap, and so a splitting of that size doesn't show a real distortion. A guest's move off its site may be false too. Orbitals are Kohn–Sham ones at the supercell's one k-point, which misses the band edges, and count from that functional's own valence-band top with no correction for the cell's charge, so they aren't transition levels. The nearest atoms needn't all be bonded.", "host_band_edges_on_r²SCAN's_structure_with_the_mean_potentials_aligned": {"r²SCAN": {"valence_band_top_eV": 0.0, "conduction_band_bottom_eV": 2.83}, "HSE06": {"valence_band_top_eV": -0.73, "conduction_band_bottom_eV": 3.23}}, "host_static_permittivity_in_r²SCAN_principal_values": [23.8, 46.5, 46.5], "r²SCAN": {"moments_and_shares": "within VASP's atomic spheres", "nearest_atoms_of_the_replaced_atom_Å": {"O": [2.79, 2.79, 2.8, 2.84, 2.84, 2.84, 2.84, 2.84, 2.85, 2.91, 2.91, 2.91]}, "by_charge": {"+2": {"nearest_atoms_Å": {"O": [2.06, 2.07, 2.09, 2.09, 2.76, 2.88, 2.89, 2.98], "Ti": [3.17, 3.21, 3.22, 3.26]}, "guest_off_its_site_Å": 0.81, "largest_move_of_a_host_atom_Å": 0.29, "the_cell's_moment_μB": 0, "highest_filled_orbital": {"eV": -0.15, "percent_on_the_guest": 0}, "lowest_empty_orbital": {"eV": 2.76, "percent_on_the_guest": 0}}, "+1": {"is_settled": false, "nearest_atoms_Å": {"O": [2.06, 2.06, 2.08, 2.09, 2.76, 2.88, 2.9, 2.96], "Ti": [3.17, 3.2, 3.22, 3.24]}, "guest_off_its_site_Å": 0.82, "largest_move_of_a_host_atom_Å": 0.29, "percent_of_the_trapped_carrier_on_the_guest": 0}}}, "HSE06": {"moments_and_shares": "Hirshfeld's and Voronoi's, in our DFT code", "nearest_atoms_of_the_replaced_atom_Å": {"O": [2.77, 2.77, 2.77, 2.84, 2.84, 2.84, 2.84, 2.84, 2.85, 2.93, 2.93, 2.94]}, "by_charge": {"+2": {"nearest_atoms_Å": {"O": [2.03, 2.04, 2.07, 2.07, 2.75, 2.91, 2.93, 3.03], "Ti": [3.15, 3.18, 3.24, 3.25]}, "guest_off_its_site_Å": 0.86, "largest_move_of_a_host_atom_Å": 0.28, "the_cell's_moment_μB": 0, "highest_filled_orbital": {"eV": -0.15, "percent_on_the_guest": 0}, "lowest_empty_orbital": {"eV": 4.2, "percent_on_the_guest": 0}}, "+1": {"nearest_atoms_Å": {"O": [2.04, 2.05, 2.07, 2.07, 2.78, 2.9, 2.95, 2.97], "Ti": [3.18, 3.2, 3.22, 3.23]}, "guest_off_its_site_Å": 0.84, "largest_move_of_a_host_atom_Å": 0.29, "the_cell's_moment_μB": 1, "moment_on_the_guest_μB": 0.0, "highest_filled_orbital": {"eV": 2.73, "percent_on_the_guest": 0}, "lowest_empty_orbital": {"eV": 4.34, "percent_on_the_guest": 1}}}}, "DD-RSH-CAM": {"moments_and_shares": "Hirshfeld's and Voronoi's, in our DFT code", "nearest_atoms_of_the_replaced_atom_Å": {"O": [2.77, 2.77, 2.77, 2.84, 2.84, 2.84, 2.84, 2.84, 2.85, 2.94, 2.94, 2.94]}, "by_charge": {"+2": {"nearest_atoms_Å": {"O": [2.02, 2.03, 2.06, 2.07, 2.73, 2.92, 2.93, 3.04], "Ti": [3.14, 3.18, 3.24, 3.25]}, "guest_off_its_site_Å": 0.87, "largest_move_of_a_host_atom_Å": 0.28, "the_cell's_moment_μB": 0, "highest_filled_orbital": {"eV": -0.16, "percent_on_the_guest": 0}, "lowest_empty_orbital": {"eV": 5.24, "percent_on_the_guest": 1}}, "+1": {"nearest_atoms_Å": {"O": [2.02, 2.04, 2.05, 2.05, 2.81, 2.93, 2.96, 2.96], "Ti": [3.17, 3.18, 3.21, 3.22]}, "guest_off_its_site_Å": 0.86, "largest_move_of_a_host_atom_Å": 0.28, "the_cell's_moment_μB": 1, "moment_on_the_guest_μB": 0.0, "highest_filled_orbital": {"eV": 2.09, "percent_on_the_guest": 0}, "lowest_empty_orbital": {"eV": 5.38, "percent_on_the_guest": 1}}}}}, "structure": {"host": {"relaxed_in": "r²SCAN", "relaxed_by": "our DFT code", "cell": {"a": 5.68, "c": 6.994}, "sites": [["Ba", "3a", 0, 0, 0], ["Ti", "3a", 0, 0, 0.4865], ["O", "9b", 0.1634, 0.8366, 0.3496]], "starting_structure": "a measured one from the Crystallography Open Database"}, "defect_in_r²SCAN": {"supercell_vectors_Å": [[-5.68, 6.558, -4.663], [2.84, 8.198, 4.663], [5.68, 6.558, -4.663]], "the_16_nearest_atoms_from_the_guest_by_charge_Å": {"+2": [["O", 1.99, 0.28, 0.44], ["O", 0.71, 1.01, -1.66], ["O", 0.69, -1.91, 0.47], ["O", -0.6, -1.19, -1.61], ["O", 0.68, 2.63, 0.52], ["O", 0.71, -0.46, 2.76], ["O", -2.02, 1.12, -1.73], ["O", -2.06, -2.09, 0.54], ["Ti", 2.35, 1.99, -0.74], ["Ti", 2.33, -1.43, 1.68], ["Ti", -0.61, 0.29, -3.15], ["Ti", -0.62, -3.11, -0.74], ["Ba", 2.32, -1.39, -1.96], ["O", -2.08, 2.77, 0.52], ["O", -0.66, 1.94, 2.88], ["O", -3.49, 0.29, 0.51]], "+1, not settled": [["O", 1.99, 0.28, 0.45], ["O", 0.71, 1.01, -1.66], ["O", 0.69, -1.9, 0.47], ["O", -0.59, -1.19, -1.61], ["O", 0.68, 2.63, 0.52], ["O", 0.72, -0.45, 2.75], ["O", -2.02, 1.12, -1.75], ["O", -2.04, -2.08, 0.53], ["Ti", 2.34, 2.0, -0.74], ["Ti", 2.32, -1.42, 1.67], ["Ti", -0.62, 0.3, -3.15], ["Ti", -0.63, -3.09, -0.73], ["Ba", 2.34, -1.39, -1.96], ["O", -2.08, 2.79, 0.51], ["O", -0.66, 1.97, 2.87], ["O", -3.51, 0.35, 0.47]]}}}, "notes": {"on all the methods": ["Charges from +2 to 0 were calculated, in a supercell of 60 atoms whose images lie 9.8 Å apart. There, at one mean-value k-point, away from Γ, VASP relaxed 27 defect structures with PBEsol, and then, with r²SCAN, the best at each charge that the defect held. A relaxation stops, often at its first step in the second functional, once it is predicted to gain under 4 meV more in the first or 8 meV in the second (16 after its first step), and that gain is counted. One that runs out of steps may have up to 50 meV left. The size correction (after Kumagai and Oba) uses a static permittivity of 24 to 47 by axis. Of the structures in PBEsol, 12 began from random distortions, at a charge of +2. Where PBEsol left other forms near the best there, the lowest few were relaxed in r²SCAN too. That stage found no clearly lower state that is counted. Since the first supercell's size can decide between close structures, two more of them, at a charge of +2, were relaxed in r²SCAN in a larger one too. For the charge +2 such a structure lies 0.20 eV (5% of HSE06's gap) below the earlier choice there, and 0.04 eV above it in the first supercell. It takes that one's place in both cells. A structure that was replaced didn't go on to the hybrids, in which it could be the lower.", "Only the nearest neighbours are listed, so longer bonds may be left out.", "Every value leaves out spin–orbit coupling, which in r²SCAN hardly changes the host's gap.", "The host was relaxed with its symmetry kept. On a coarser k-mesh that both codes took, VASP's gap with the supercell's PAW files differs from our DFT code's in HSE06 by −0.079 eV (−2.0%), and in DD-RSH-CAM by −0.089 eV (−1.8%). The conduction-band bottom is set by our DFT code's gap, so depths below it from VASP's cells would change by as much against VASP's own.", "DD-RSH-CAM's share of exact exchange comes from the electronic permittivity in r²SCAN, and wasn't made self-consistent. Fitted to the screening in the random-phase approximation on r²SCAN's bands, its inverse range is 1.46 Å⁻¹.", "The search can still miss a lower structure. In 91 settled defects of a random sample, twelve further random starting structures at each charge that they held lowered the least energy at some Fermi level by over 0.1 eV in 11, in r²SCAN's first supercell. The median of those falls was 0.4 eV (17% of the gap), and the largest 1.9 eV. Counting unstable charges too, 27 of 424 states fell by over 0.1 eV. This record's values include no such further random structures.", "To scale any error here, 0.1 eV is 2.5% of this crystal's gap in HSE06. The tests and other runs of ours that the methods' notes cite mostly used earlier builds of the programs."], "on r²SCAN": ["Aligned by the mean electrostatic potential, HSE06's valence-band top lies 0.73 eV below r²SCAN's, and its conduction-band bottom 0.41 eV above r²SCAN's, whose gap is 2.83 eV with the supercell's settings. Unless it is said below, a deep level stays put while those edges move, so its depth changes by that edge's shift.", "With r²SCAN, VASP also ran the states that are stable or nearly so in a larger supercell, of 130 atoms whose images lie 12.7 Å apart, but at a charge of +1, a carrier that was held in the first cell didn't stay localised there by our test, which can be too strict. So they all keep the first cell's energies, of which that state's is less sure than usual. In the larger cell the trapped electron kept 21% of its orbital on its leading atom, against 59% in the first. So it isn't settled that the electron traps itself, and its trapped structure may come from the first cell's small size.", "It isn't known whether the defect can turn negative.", "At a charge of +2, it has 8 O at 2.06 to 2.98 Å, where Ba had 12 O at 2.78 to 2.93 Å (of which 4 O are now 3.51 to 3.57 Å away), and lies 0.8 Å off the site. At a charge of +1 the defect has the localised electron. 59% of its orbital is on one Ti, with 15% in all on two more Ti nearby. The first Ti's 6 bonds to O, of 1.83 to 2.19 Å, change by between −0.03 and +0.16 Å.", "The following capture's numbers are only for information, and aren't settled, since the energy of one of its two charges isn't. At a charge of +1 the defect can capture a hole from the valence-band top, which frees 3.59 eV. The atoms then move, by 1.2 amu^½ Å in mass-weighted distance, and give 0.62 eV to phonons, so the emission peaks at 2.97 eV. Of that relaxation, 0.36 eV is the correction for the cell's size, mostly for the ions' polarisation beyond it. The motion and its forces are only those within the cell. By the forces that set off that motion, the phonons' mean energy is 85 meV, and so the Huang–Rhys factor is 7.4. That makes the band 0.54 eV wide at half its height in the cold, and 0.56 eV at 300 K. The two states' parabolas cross 3.5 eV up, which is the classical barrier to capture without light. Any error in HSE06's gap passes into these energies.", "Where Zr has a partly filled d or f shell, its levels are less sure, since r²SCAN misplaces such a shell.", "At a charge of +1 the electron was trapped only in the first supercell, so it may be shallow, and that charge's energy and levels aren't settled. Whether a charge more negative than +1 is stable isn't known, since that turns on an energy that this method can't give.", "These numbers aren't settled, and are only for information. With the Fermi level at the valence-band top, the formation energy came out at −1.49 eV at a charge of +1 and 2.46 eV or less at 0. A bound isn't a run's energy, but that of the next charge with a weakly bound carrier added. A localised carrier's energy is from an orbital of the distorted cell without it, and moves with its band edge from r²SCAN to HSE06. Counted from the valence-band top, the runs put the level (+2/+1) at 3.59 eV.", "O₂ is taken as no richer than at 1000 K and 1 bar, and all else is at 0 K. With the Fermi level less than 2.54 eV above the valence-band top its energy is below zero, so it would form until it had pushed the Fermi level back.", "In such a compound of Ti, HSE06's gap may be too wide as well as too narrow, and the levels' depths err with it. The edges' error also passes into the formation energies of charged states, and of those with a shallow or localised carrier.", "The chemical potentials rest on energies at 0 K in r²SCAN, by our DFT code, of the elements, the host and any competing phases, each relaxed within its symmetry and searched for lower magnetic states in small cells. Those phases were picked from lists of known and predicted crystals by earlier calculations and learned potentials' estimates, so one may have been missed. Unmeasured cells that seem to be only the host with a little of the guest weren't counted."], "on HSE06": ["Our DFT code then relaxed the perfect cell and two of the defect's structures in HSE06, on the same lattice. The perfect cell's atoms moved by up to 0.04 Å, which gained 0.23 eV, and the defect's structures were given the same moves beforehand. The valence-band top and the gap of 4.16 eV are HSE06's by our DFT code for the crystal's own cell, whose atoms were relaxed likewise, but on a k-mesh and with its symmetry kept. That widened the gap by 0.20 eV.", "At each structure's end our DFT code searched for a lower electronic state, with the net spin free. The atoms were held in that search, so it can miss a state that is lower only once they have moved. For the states that count it found none more than 0.03 eV lower.", "With r²SCAN, VASP also ran the states that are stable or nearly so in a larger supercell, of 130 atoms whose images lie 12.7 Å apart, but at a charge of +1, a carrier that was held in the first cell didn't stay localised there by our test, which can be too strict. So they all keep the first cell's energies, of which that state's is less sure than usual.", "As the Fermi level rises through the gap, the defect's charge goes from +2 to +1, then 0. (+2/+1) lies 3.50 eV above the valence-band top and 0.66 eV below the conduction-band bottom. (+1/0) isn't settled: at a charge of 0, a further electron may well be held like the one before it, but this method can't show by how much. It isn't known whether the defect can turn negative.", "Counting from the valence-band top, the study from r²SCAN's energies, in HSE06's gap of 3.96 eV on r²SCAN's structure, has (+2/+1) at 3.59 eV; (+1/0) not settled. That study's energy at a charge of +1 isn't plain r²SCAN's, whose self-interaction tends to spread a carrier. The trapped electron's energy is taken from its orbital, as calculated in the same structure without that carrier. Not all of that study's levels are settled.", "At a charge of +2, it has 8 O at 2.03 to 3.03 Å, where Ba had 12 O at 2.75 to 2.95 Å (of which 4 O are now 3.57 to 3.62 Å away), and lies 0.9 Å off the site. At a charge of +1, with one unpaired electron and 75% of the atoms' spin on one Ti, it has 8 O at 2.04 to 2.97 Å, where Ba had 12 O at 2.75 to 2.95 Å (of which 4 O are now 3.56 to 3.61 Å away), and lies 0.8 Å off the site.", "The defect's own relaxation in HSE06 gained 0.08 eV at +2 and 0.23 eV at +1. With self-interaction taken out, the study in r²SCAN traps an electron 0.36 eV from the conduction-band bottom, at a charge of +1. Methods can differ by half an eV or more on such a carrier, even on one structure.", "At a charge of +1 the defect can capture a hole from the valence-band top, which frees 3.50 eV. The atoms then move, by 2.0 amu^½ Å in mass-weighted distance, and give 0.88 eV to phonons, so the emission peaks at 2.62 eV. Of that relaxation, 0.31 eV is the correction for the cell's size, mostly for the ions' polarisation beyond it. The motion and its forces are only those within the cell. By the forces that set off that motion, the phonons' mean energy is 85 meV, and so the Huang–Rhys factor is 10. That makes the band 0.64 eV wide at half its height in the cold, and 0.67 eV at 300 K. The two states' parabolas cross 2.0 eV up, which is the classical barrier to capture without light. Any error in HSE06's gap passes into these energies. Stiff modes rule the phonons' mean energy, so the Huang–Rhys factor is a lower bound. This isn't the light of a transition within Zr's own d or f shells, which wasn't calculated. This hybrid's light, as it's calculated here, wasn't checked against measurement. In r²SCAN a carrier at a charge of +1 didn't stay localised in the larger supercell. The hybrid wasn't run there, so the first cell's small size may be what holds its own, and this capture's numbers are less sure.", "Where Zr has a partly filled d or f shell, its levels are less sure, since its starting structures and spins come from semilocal functionals, and a hybrid too can misplace such a shell.", "In such a compound of Ti, HSE06's gap may be too wide as well as too narrow, and the levels' depths err with it."], "on DD-RSH-CAM": ["Our DFT code then relaxed the perfect cell and two of the defect's structures in DD-RSH-CAM, on the same lattice. The perfect cell's atoms moved by up to 0.04 Å, which gained 0.33 eV, and the defect's structures were given the same moves beforehand. The valence-band top and the gap of 5.19 eV are DD-RSH-CAM's by our DFT code for the crystal's own cell, whose atoms were relaxed likewise, but on a k-mesh and with its symmetry kept. That widened the gap by 0.26 eV. DD-RSH-CAM's share of exact exchange falls from 100% at short range to 19% at long range, which is the inverse of the crystal's electronic permittivity, and is half way between at 0.3 Å. Where a band edge is made of d levels whose shell isn't full, DD-RSH-CAM's gap can be far too wide: by 1 to 3 eV in the monoxides from MnO to NiO (Liu et al., 2020, J. Phys.: Condens. Matter 32, 015502). In our tests it is 0.7 eV too wide in TiO₂, whose shell is empty, and in LiCoO₂, whose cobalt has no moment, it is 6.5 eV where HSE06 gives 4.2.", "At each structure's end our DFT code searched for a lower electronic state, with the net spin free. The atoms were held in that search, so it can miss a state that is lower only once they have moved. For the states that count it found none more than 0.03 eV lower.", "With r²SCAN, VASP also ran the states that are stable or nearly so in a larger supercell, of 130 atoms whose images lie 12.7 Å apart, but at a charge of +1, a carrier that was held in the first cell didn't stay localised there by our test, which can be too strict. So they all keep the first cell's energies, of which that state's is less sure than usual.", "As the Fermi level rises through the gap, the defect's charge goes from +2 to +1, then 0. (+2/+1) lies 3.82 eV above the valence-band top and 1.37 eV below the conduction-band bottom. (+1/0) isn't settled: at a charge of 0, a further electron may well be held like the one before it, but this method can't show by how much. It isn't known whether the defect can turn negative.", "Counting from the valence-band top, the study from r²SCAN's energies, in HSE06's gap of 4.0 eV, has (+2/+1) at 3.59 eV; (+1/0) not settled. That puts (+2/+1) 0.36 eV below HSE06's conduction-band bottom. That study's energy at a charge of +1 isn't plain r²SCAN's, whose self-interaction tends to spread a carrier. The trapped electron's energy is taken from its orbital, as calculated in the same structure without that carrier. Not all of that study's levels are settled.", "At a charge of +2, it has 8 O at 2.02 to 3.04 Å, where Ba had 12 O at 2.75 to 2.96 Å (of which 4 O are now 3.58 to 3.63 Å away), and lies 0.9 Å off the site. At a charge of +1, with one unpaired electron and 82% of the atoms' spin on one Ti, it has 8 O at 2.02 to 2.96 Å, where Ba had 12 O at 2.75 to 2.96 Å (of which 4 O are now 3.58 to 3.62 Å away), and lies 0.9 Å off the site.", "The defect's own relaxation in DD-RSH-CAM gained 0.13 eV at +2 and 0.41 eV at +1. With self-interaction taken out, the study in r²SCAN traps an electron 0.36 eV from the conduction-band bottom, at a charge of +1. Methods can differ by half an eV or more on such a carrier, even on one structure.", "At a charge of +1 the defect can capture a hole from the valence-band top, which frees 3.82 eV. The atoms then move, by 2.1 amu^½ Å in mass-weighted distance, and give 1.13 eV to phonons, so the emission peaks at 2.70 eV. Of that relaxation, 0.32 eV is the correction for the cell's size, mostly for the ions' polarisation beyond it. The motion and its forces are only those within the cell. By the forces that set off that motion, the phonons' mean energy is 86 meV, and so the Huang–Rhys factor is 13. That makes the band 0.73 eV wide at half its height in the cold, and 0.76 eV at 300 K. The two states' parabolas cross 1.6 eV up, which is the classical barrier to capture without light. Any error in DD-RSH-CAM's gap passes into these energies. Stiff modes rule the phonons' mean energy, so the Huang–Rhys factor is a lower bound. This isn't the light of a transition within Zr's own d or f shells, which wasn't calculated. This hybrid's light, as it's calculated here, wasn't checked against measurement. In r²SCAN a carrier at a charge of +1 didn't stay localised in the larger supercell. The hybrid wasn't run there, so the first cell's small size may be what holds its own, and this capture's numbers are less sure.", "Where Zr has a partly filled d or f shell, its levels are less sure, since its starting structures and spins come from semilocal functionals, and a hybrid too can misplace such a shell."]}, "run_times": ["HSE06 single point, with a search for lower states, in our DFT code, 2 runs (60 atoms): 119 to 247 s each on 8 vCPUs (AMD EPYC, Intel Xeon).", "HSE06 relaxation, with a search for lower states, in our DFT code, 3 runs (60 atoms): 240 to 1,980 s each on 8 vCPUs (AMD EPYC, Intel Xeon).", "HSE06 band edges of the host in our DFT code (5 atoms): 7 s on 16 vCPUs (AMD EPYC).", "HSE06 relaxation of the host's own cell in our DFT code (5 atoms): 13 s on 8 vCPUs (AMD EPYC).", "HSE06 band edges of the host in our DFT code (5 atoms): 16 s on 8 vCPUs (Intel Xeon).", "DD-RSH-CAM single point, with a search for lower states, in our DFT code, 2 runs (60 atoms): 180 to 341 s each on 8 vCPUs (AMD EPYC, Intel Xeon).", "DD-RSH-CAM relaxation, with a search for lower states, in our DFT code, 3 runs (60 atoms): 403 to 4,097 s each on 8 vCPUs (AMD EPYC, Intel Xeon).", "DD-RSH-CAM band edges of the host in our DFT code (5 atoms): 13 s on 16 vCPUs (AMD EPYC).", "DD-RSH-CAM relaxation of the host's own cell in our DFT code (5 atoms): 23 s on 8 vCPUs (AMD EPYC).", "DD-RSH-CAM band edges of the host in our DFT code (5 atoms): 83 s on 8 vCPUs (Intel Xeon).", "HSE06 single point of a reference in our DFT code, 2 runs (1 to 2 atoms): 19 to 41 s each on 8 vCPUs (AMD EPYC).", "r²SCAN single point, with a search for lower states, in our DFT code, 3 runs (60 atoms): 25 to 45 s each on 8 vCPUs (AMD EPYC).", "r²SCAN single point of a reference in our DFT code, 2 runs (1 to 2 atoms): 2 to 8 s each on 8 vCPUs (AMD EPYC)."]}